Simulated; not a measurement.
{"formula": "Gd3In5O12", "space_group": "Ia-3d", "property": "effective masses", "method": {"name": "r²SCAN without spin–orbit coupling or phonons, as the bare bands' conductivity masses, averaged over each edge's carriers at 300 K", "program": "The DFT code and BoltzTraP2 26.3.1", "known_error": "We have no test on magnets or on bands as narrow as its holes', whose masses depend strongly on the functional, and whose real carriers often hop as small polarons."}, "notes": ["The distance to the next band is the least at one k-point, among the states within 0.1 eV of the edge.", "A density-of-states mass is that of one band with both spins which would hold as many carriers.", "Spin–orbit coupling on its heavy atoms can change the masses markedly.", "The moments are held in their order, which a real crystal may have lost at 300 K. Another order, even of nearly the same energy, can halve or double a heavy mass.", "The remaining notes are on the crystal's structure and ground state.", "The gap of an oxide of Zn, Cd, In or tetravalent Sn in r²SCAN is often half the real one.", "r²SCAN can choose the wrong magnetic order, or give one to a crystal that really has none."], "caution": "The crystal's structure or ground state is in some doubt; see the notes after the results.", "structure": {"cell": {"a": 13.089}, "sites": [["Gd", "24c", 0.125, 0, 0.25], ["In", "16a", 0, 0, 0], ["In", "24d", 0.375, 0, 0.25], ["O", "96h", 0.0216, 0.0628, 0.6519]], "relaxed_in": "r²SCAN", "starting_structure": "a calculated one from the Alexandria database"}, "values": {"electron_mass_mₑ": 0.3, "electron_density_of_states_mass_mₑ": 0.19, "effective_density_of_conduction_states_at_300_K_per_cm3": 2.1e+18, "conduction_bottom_at": "Γ", "distance_to_the_next_conduction_band_of_its_spin_eV": 1.95, "distance_to_the_conduction_bottom_of_the_other_spin_eV": 0.09, "hole_mass_mₑ": 4.6, "hole_density_of_states_mass_mₑ": 4.7, "effective_density_of_valence_states_at_300_K_per_cm3": 2.5e+20, "valence_top_at": "Γ", "distance_to_the_next_valence_band_of_its_spin_eV": 0.0, "distance_to_the_valence_top_of_the_other_spin_eV": 0.11}, "ground_state": {"method": "r²SCAN", "program": "dft", "energy_above_hull_meV_per_atom": 82, "magnetic_order": "ferromagnetic", "kind_of_order_is_decided_in_this_method": false}, "notes_on_the_results": {"notes": ["Three bands of one spin meet at the valence top, to within 5 meV.", "The remaining notes are on the crystal's structure and ground state.", "The magnetic order is undecided, since the lowest states are too close to rank with confidence.", "The gap depends on the order: in r²SCAN and on the same k-points, another state, with a net moment of 7.0 μB per formula unit, has a gap that is 0.06 eV wider."]}, "run_times": {"this_property": ["r²SCAN single point with band energies, 13 runs (80 atoms, 32 k-points, spin-polarised): from 46 s (bands at 20 k-points) to 8.6 min (bands at 80 k-points) on 16 vCPUs, summing to 56 min.", "BoltzTraP2, band interpolation and Boltzmann transport (80 atoms, 33 bands, 121 irreducible k-points): 7 s on 4 vCPUs (AMD EPYC).", "Together these used 15 vCPU-hours."]}}